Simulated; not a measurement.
{"formula": "CdTeO3", "space_group": "Pnma", "property": "the band gap in LAK, TASK, mTASK or HLE17, semilocal stand-ins for a hybrid", "method": {"name": "a meta-GGA made for gaps, starting from the crystal as relaxed in r²SCAN", "program": "VASP 6.6.1", "settings": {"functional": "HLE17"}, "run_in": "HLE17", "in_general": "Each meta-GGA is self-consistent on the ground state's structure and magnetic order, without spin–orbit coupling. Against measured gaps, our mean signed errors for s–p semiconductors and for insulators over 4.5 eV were: TASK +0.1 and −0.5 eV, mTASK +0.4 and +0.5, LAK −0.2 and −2.4, HLE17 −0.3 and −1.7, and r²SCAN −0.6 and −2.5. All were low for oxides with empty d shells, and TASK averaged −0.7 in oxides and fluorides. VASP gives the levels, and our own scripts find the band edges. Any check in GPAW calls Libxc through a wrapper of our own for LAK and HLE17, and makes some of its PAW files afresh.", "caveats": ["HLE17's authors scaled its exchange and correlation empirically, partly to match semiconductors' measured band gaps, and this crystal may have been among those used."]}, "values": {"band_gap_in_HLE17_in_eV": 3.43, "excess_of_the_least_direct_gap_over_the_band_gap_in_HLE17_in_eV": 0.05}, "structure": {"cell": {"a": 7.493, "b": 14.566, "c": 11.082}, "sites": [["Cd", "8d", 0.0346, 0.0008, 0.2331], ["Cd", "8d", 0.216, 0.1327, 0.9781], ["Te", "4c", 0.1935, 0.25, 0.2311], ["Te", "4c", 0.4218, 0.25, 0.7304], ["Te", "8d", 0.1947, 0.085, 0.5008], ["O", "4c", 0.1543, 0.25, 0.8522], ["O", "4c", 0.3479, 0.25, 0.0971], ["O", "8d", 0.0195, 0.6501, 0.3327], ["O", "8d", 0.0569, 0.1519, 0.1712], ["O", "8d", 0.083, 0.5965, 0.0772], ["O", "8d", 0.1358, 0.5207, 0.5915], ["O", "8d", 0.2338, 0.5085, 0.8685]], "relaxed_in": "r²SCAN", "starting_structure": "a measured one from the Crystallography Open Database"}, "notes_on_the_results": {"notes": ["Band gap in HLE17, by VASP, on the structure that r²SCAN gave: 3.43 eV, indirect, from Γ to the zone-boundary point k = (0, 0.5, 0.5). The least direct gap is 3.48 eV, at the zone-boundary point k = (0, 0.5, 0.5). Here k is in the reciprocal axes of the conventional cell.", "Band gap in r²SCAN itself, by our DFT code in the ground state: 3.07 eV, indirect, from Γ to a point near k = (0.29, 0, 0)."]}, "run_times": {"this_calculation": ["VASP, HLE17 ground state and band-edge search (80 atoms, 12 k-points): 98 min on 60 vCPUs (AMD EPYC)."]}}